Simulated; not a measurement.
{"fragment": "C", "formula": "C", "covered_by": "O*, 12 in the cell, or 11.8 a nm²", "face": "Ru(0001)", "about": "Part of a network of reactions for the thermal atomic layer deposition of Ru on itself. The slab was cut from the crystal at rev-vdW-DF2's lattice (a = 2.711, c = 4.276 Å), and is 6.4 Å thick, with its lowest 50% of atoms held. In rev-vdW-DF2's tests of this slab with Cl, CO and an adatom, a finer k-mesh than the energies' moved an energy of adsorption by up to 0.01 eV (0.5%), a wider cell (where the site was the same) by 0.01 eV (0.6%), and more held layers by 0.07 eV (3.3%), where the percentages are of those energies' mean size.", "method": "Plane-wave PAW DFT in our DFT code. rev-vdW-DF2 made the structures and vibrations, from starts that learned potentials proposed, and r²SCAN+rVV10, optB88-vdW and RPBE are single points on those structures. optB88-vdW is close kin to rev-vdW-DF2, so their agreement shows little. RPBE has no dispersion, so it binds large fragments too weakly, to the slab and to each other. A star marks what is adsorbed. Energies are electronic, with no zero-point energy unless they say so. PET-MAD ran with D3 dispersion. The slab is Ru64, with its lowest 32 atoms held, in a cell of 1.02 nm² by 20 Å, with a dipole correction. Its k-mesh is 2×2 shifted for structures and 3×3 shifted for energies, which are extrapolated from a Gaussian smearing of 0.2 eV. Each energy had a search for lower electronic states. rev-vdW-DF2's also tested for a magnet, and the other methods have spin only where it found one. In a bond or a structure the slab's atoms are marked (s) and the layer's (l), and z is from the slab's highest atom under the layer alone. Atoms count as bonded within 1.22 times the sum of their covalent radii plus 0.1 Å, and hollows of different stacking aren't told apart. Wavenumbers are with the slab held still, so by the reduced mass the stretch of a bond to one of its atoms is too low, by up to about half where that atom is much the lighter. The layer is held still too, so the stretch of a heavy atom's bond to one of its light atoms can be several times too low. The layer's copies are spectators, and whatever the equation names is added to them. Every structure has that same count, which stay whole on the slab but are arranged anew, and its energy is taken against the layer alone, as its own search arranged it, which needn't be the lowest way. What is added can squeeze the spectators into the rest of a small cell, which can cost more than on a wide face at this coverage. Only a metal atom that is added, bare or in a complex, may bond to spectators, and not if one of its ligands is their like. Any other bond to one counts as another species, and so as another step. Whether such a layer would form, or last at a process's temperature, isn't tested here.", "the_layer_alone_in_rev-vdW-DF2": {"copies_by_their_bonds": {"O to 3 Ru": 12}}, "known_errors": ["Against 9 binding energies of H, O and small molecules on Ru, Rh and Ir, derived from measurements, the mean absolute error was 0.33 eV (29% of the mean size) in rev-vdW-DF2, 0.49 (43%) in r²SCAN+rVV10, 0.33 (29%) in optB88-vdW and 0.29 (25%) in RPBE. In rev-vdW-DF2, all of them were too strong. RPBE's error is mostly that of NH₃ and two alkanes, which it binds too weakly or not at all. In rev-vdW-DF2, 7 differences between them of over 0.2 eV (0.61 on average) were 25% off, and 100% had the right sign. So rev-vdW-DF2 missed our pass mark (0.2 eV and 25%, with differences under 50% off and 85% right in sign). Trends between faces are barely tested. No measured case had a halogen, a precursor or a large ligand, or was on Mo or a compound.", "That check is of clean faces. Among spectators only two values were checked, water's binding among O on Ru and CO's barrier to burning among O on Rh (with 0.44 of a layer, against the measured 0.5), and the mean absolute error was 0.18 eV (20% of the mean size) in rev-vdW-DF2, 0.33 (37%) in r²SCAN+rVV10, 0.18 (21%) in optB88-vdW and 0.27 (30%) in RPBE. These are too few for a pass.", "A lower arrangement may exist. A fragment that is no step's reactant has seldom had such a start.", "Of 161 random states and tops on covered faces, a search twice as long from another seed found one lower by over 0.1 eV for 29 (18%), by 1.12 eV at most, and only a higher one for 25. It found one for 1 of the 2 that had none.", "In 14 random cases with no spin in the narrower cells, VASP's r²SCAN+rVV10 gave the saddles' heights over their two ends within 0.008 eV of this program's on average (1.0% of their mean size), and 0.04 eV at worst."], "search": "The learned potential PET-MAD relaxed 56 starts, and then 32 changes to the lowest. Another learned potential relaxed the lowest again. DFT relaxed 4 of the proposed structures.", "reaction": "CH4(g) → C* + 2 H2(g)", "its_energy_eV": {"covered": {"rev-vdW-DF2": 2.78, "r²SCAN+rVV10": 3.02, "optB88-vdW": 2.81, "RPBE": 3.0, "range": "0.24 eV, 8% of their mean size (0.24 eV without RPBE)", "signs": "agree"}, "clean": {"rev-vdW-DF2": 1.1, "r²SCAN+rVV10": 1.13, "optB88-vdW": 1.15, "RPBE": 1.46}}, "rise_from_the_clean_face_eV": {"rev-vdW-DF2": 1.67, "r²SCAN+rVV10": 1.88, "optB88-vdW": 1.66, "RPBE": 1.54, "range": "0.34 eV, 20% of their mean size (0.22 eV without RPBE)", "signs": "agree"}, "in_rev-vdW-DF2": {"bonded": "C to 3 Ru", "bonded_on_the_clean_face": "C to 3 Ru", "bonds_to_the_slab_Å": {"C1–Ru(s)": [1.86, 1.94, 1.95]}, "bader_charge_e": -0.44, "work_function_eV": {"the_layer_alone": 6.48, "with_it": 6.62}, "wavenumbers_cm-1": "525 551 622", "to_the_nearest_spectators_Å": ["C1–O(l) 2.75", "C1–O(l) 2.79", "C1–O(l) 2.88"], "structure_Å": "C1 0.00 0.00 1.03; Ru(s) -1.49 -0.72 0.01; Ru(s) 1.36 -0.75 0.00; Ru(s) -0.09 1.66 0.03; O(l) -1.50 -2.30 1.20; O(l) 1.35 2.43 1.20; O(l) -1.49 2.46 1.24"}, "run_times": ["a search for a fragment's layers with the learned potential PET-MAD (82 atoms): 707 s on 16 vCPUs (AMD EPYC).", "anneals by molecular dynamics, and relaxations with a learned potential, and not DFT (76 atoms): 113 s on one shared H100.", "relaxations with a learned potential, and not DFT, 2 runs (76 to 77 atoms): 1 s each on one shared H100.", "rev-vdW-DF2 relaxation of a slab in our DFT code, 9 runs (76 to 77 atoms): 34 to 198 s each on 16 vCPUs (AMD EPYC, Intel Xeon).", "rev-vdW-DF2 single point on a slab in our DFT code, with a search for lower electronic states, 4 runs (76 to 77 atoms): 16 to 241 s each on 16 vCPUs (AMD EPYC).", "a search for a fragment's poses with the learned potential PET-MAD (65 atoms): 33 s on 16 vCPUs (AMD EPYC).", "a search for a fragment's poses among spectators with the learned potential PET-MAD (77 atoms): 195 s on 16 vCPUs (Intel Xeon).", "r²SCAN+rVV10 single point on a slab in our DFT code, with a search for lower electronic states, 2 runs (76 to 77 atoms): 107 to 199 s each on 16 vCPUs (AMD EPYC, Intel Xeon).", "optB88-vdW single point on a slab in our DFT code, with a search for lower electronic states, 2 runs (76 to 77 atoms): 34 to 60 s each on 16 vCPUs (AMD EPYC, Intel Xeon).", "RPBE single point on a slab in our DFT code, with a search for lower electronic states, 2 runs (76 to 77 atoms): 26 to 51 s each on 16 vCPUs (AMD EPYC).", "rev-vdW-DF2 force constants of an adsorbate by finite differences in our DFT code (77 atoms): 85 s on 16 vCPUs (AMD EPYC)."]}